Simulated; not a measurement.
{"formula": "Mn2FeRu", "space_group": "F-43m", "property": "magnetic moments under pressure", "method": {"name": "r²SCAN, from cells of slightly less and more volume with the shape and atoms relaxed, at 0 K", "program": "dft", "known_error": "In our tests of r²SCAN on three strongly magnetic metals, the net moment's fall with pressure was within 12% of the measured one in two of them, but three times too small in YFe₂, and in 29 crystals whose d ln m/d ln V was 1 or more, another meta-GGA found no magnetic order in half, and typically differed by a factor of two in the rest."}, "notes": ["r²SCAN can give V, Cr or Mn moments that are too large, or that the real metal lacks, and may then make it far too soft. In one test, on ten metals in which a third or more of the atoms were of those elements and had at least 1 μB, three bulk moduli were 24 to 43% below the measured ones, and the rest within 18%.", "The remaining notes are on the crystal's structure and ground state.", "r²SCAN puts the magnetic metals Cr, Fe and Co too low in energy beside many of their compounds, so one that has been made can seem unstable, most of all where that element is among its competing phases.", "r²SCAN can give a metal moments that are too large, or that the real one lacks, and can choose the wrong order.", "r²SCAN's large moments on Mn made several metals' volumes over 5% too large in our tests."], "caution": "The crystal's structure or ground state is in some doubt; see the notes after the results.", "values": {"log_moment_slope_with_log_volume": 0.72, "hydrostatic_bulk_modulus_GPa": 138}, "structure": {"cell": {"a": 6.017}, "sites": [["Mn", "4a", 0, 0, 0], ["Mn", "4c", 0.25, 0.25, 0.25], ["Fe", "4b", 0.5, 0.5, 0.5], ["Ru", "4d", 0.75, 0.75, 0.75]], "relaxed_in": "r²SCAN", "starting_structure": "a calculated one from the Alexandria database"}, "ground_state": {"method": "r²SCAN", "program": "dft", "energy_above_hull_meV_per_atom": 108, "magnetic_order": "antiferromagnetic"}, "notes_on_the_results": {"notes": ["With 2% less and more volume (steps of 0.02 in ln V), and the shape and atoms relaxed, in the same magnetic order, the pressure changes by +2.85 and −2.66 GPa, which is a bulk modulus of 138 GPa.", "The integral of the spin density's size, which is 2.87 μB per atom, changes by −1.49% when squeezed and by +1.40% when stretched, so d ln m/d ln V is 0.72.", "The remaining notes are on the crystal's structure and ground state.", "The crystal's relaxation moved far from the starting structure.", "The crystal's relaxation began in space group I-4m2 with 4 atoms in the primitive cell, and ended within 0.03 Å of the higher symmetry of space group F-43m.", "In its magnetic order, a distortion strains the crystal by up to 1.8% and shifts atoms by up to 0.03 Å, which is averaged out in the structure that is given."]}, "run_times": {"this_property": ["r²SCAN relaxation in a fixed cell, 5 runs (8 atoms, 864 k-points, spin-polarised): from 12 s (1 step) to 23 s (3 steps) on 16 vCPUs (AMD EPYC), summing to 79 s."]}}